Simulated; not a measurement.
{"title": "Oxidant's insertion, on α-cristobalite SiO₂(101) with 4.9 single silanols per nm²: first SiH₃Me binds at O–H and loses H as H₂; and in this step O₃ enters the grafted atom's bond to H", "sort": "oxidant's insertion", "process": "Steps of this sort occur in a co-reactant's half-cycle of atomic layer deposition. These molecules and this surface are one of many combinations that were calculated for comparison, and need not be a working process.", "equation": "O–SiH₂Me* + O₃ → O–SiHMe(OOOH)*", "notation": "A star marks what is bound to the surface. The atoms before a grafted atom count the surface's hydrogens that its ligands have taken, and it may be bonded to more. Me is methyl.", "surface": "α-cristobalite SiO₂(101) with 4.9 single silanols per nm², carrying the product of O–H* + SiH₃Me → O–SiH₂Me* + H₂. Its Si atom is bonded to one O of the face's own", "molecules": ["SiH₃Me, methylsilane", "O₃, ozone"], "series": [{"series": "on α-cristobalite SiO₂(101) with 4.9 single silanols per nm²: first a precursor of Si binds at O–H and loses H as H₂; and in this step O₃ enters the grafted atom's bond to H", "what_changes": "the rest of the precursor", "here": "SiH₃Me"}, {"series": "on α-cristobalite SiO₂(101) with 4.9 single silanols per nm²: first SiH₃Me binds at O–H and loses H as H₂; and in this step O₃ enters the grafted atom's bond to L", "what_changes": "which ligand L reacts", "here": "H"}], "method": {"slab": "The slab was cut from the bulk crystal, with two sheets of tetrahedra. Its lowest layers are held at the bulk's places, and their cut bonds are capped with H. Its top was annealed with the learned potential PET-MAD-S 1.6, and r²SCAN+rVV10 then chose among several forms. The cell has r²SCAN+rVV10's own lattice constants. For this record DFT relaxed all but the 40 held atoms of the slab's 118 (Si₃₃CH₂₀O₆₄), in a periodic cell of 12.86 by 12.86 Å at 99° (1.63 nm²) that is 25 Å high.", "dft": "Plane-wave PAW DFT in our DFT code, with a cutoff of 540 eV (around which the plane waves fade out), the Γ point alone, Gaussian smearing of 0.01 eV and a dipole correction. Each gas is one molecule in a box, at the same cutoff. Structures were converged on r²SCAN+rVV10's own forces, to 0.03 eV/Å unless a doubt says otherwise, by our optimiser, in which a learned potential only chooses the next point. Each energy is then a single point with a search for lower electronic states, magnetic ones included. The values in HSE06-D3(BJ), rev-vdW-DF2, RPBE and ωB97M-V are such single points on r²SCAN+rVV10's structures, and not those methods' own minima or saddles. RPBE has no dispersion term, so can put a state that dispersion binds, as it does a large adsorbed molecule, far too high.", "search": "Paths were searched with the potential PET-MAD (PET-MAD-S 1.6, learned from r²SCAN without spin), with D3(BJ) added. From 2 choices of reacting atoms it relaxed 288 poses with the bonds half made, tried to climb from 49 of them to saddles, and drove the bonds from 20 other starts, and found 16 paths, repeats included. A second learned potential made 175 further searches for saddles and relaxed 200 poses of the adsorbed gas. The path that is given began as the second potential's proposal. 10 of the lowest paths were then tried in DFT. The record gives one that runs downhill from the gas if there is one, and otherwise the lowest, preferring those without side reactions. Each saddle has a negative curvature in DFT, and was followed down on both sides. A lower path, or another reaction altogether, may exist. Any barrier between the gas and the path's start wasn't searched for in DFT.", "clusters": "A value “on a cluster” is the slab's in ωB97M-V, plus the named method's less ωB97M-V's on CH6O4Si, which is cut from each structure around the reacting atoms, with H on its 1 cut bonds. A gas is its own cluster. Those runs are our DFT code's, all-electron and scalar-relativistic, with the functionals in x2c-TZVPPall with added diffuse functions, and with no counterpoise correction. CCSD(T) is on restricted Hartree–Fock orbitals, with a frozen core and frozen natural orbitals, in x2c-TZVPPall, and MP2 adds the step to x2c-QZVPPall with diffuse functions, without extrapolating. Whatever the cluster leaves out, such as most of a molecule's binding by dispersion, stays the hybrid's.", "zero_point_terms": "They are harmonic, from the vibrations of 11 atoms at and around the reacting bonds, with all the others held. Each is for r²SCAN+rVV10's own states, and needn't suit a method whose value is between others."}, "known_errors": ["This sort of step hasn't been checked against measurements. Where 17 of our saddles' energies from the gas were set against experiments, mostly for small molecules on silicon and metals, r²SCAN+rVV10 was off by 0.38 eV on average (70% of their mean size), and too low in 16. On the same structures the error was 0.30 eV (55%) in rev-vdW-DF2, 0.28 eV (51%) in RPBE.", "In 97 random steps of this kind, searched with one potential, a second search with twice the tries found a path more than 0.1 eV lower, or one with no barrier, in 16, where barriers averaged 0.9 eV. Three slower ones hadn't ended, and neither search can find a mechanism that wasn't among its routes.", "On our structures, mostly of non-metals, VASP's single points repeated 133 of r²SCAN+rVV10's barriers to 0.008 eV on average (1% of their mean size), and 159 reaction energies to 0.012 eV (1%). A finer k-mesh moved such values by under 0.01 eV on average (under 1%), and by 0.17 eV at most.", "Energies are electronic ones, extrapolated to no smearing, with no zero-point, thermal or entropy terms and no spin–orbit coupling. They hold for this slab and coverage, and the slab's size wasn't varied for this case."], "doubts": ["Ozone is partly a diradical, which one determinant describes poorly, so its barriers are less sure than the others'."], "reacting_bonds": {"site_and_mechanism": "with an end oxygen going to each atom", "bonds_to_form": ["Si112–O119", "H114–O121"], "bonds_to_break": ["Si112–H114"]}, "outcome": "One saddle was found on the path.", "values": [{"quantity": "barrier", "definition": "The energy of the saddle less that of the adsorbed complex. The path itself starts 0.16 eV above the latter, and no barrier between those two was calculated.", "eV": {"r²SCAN+rVV10": 0.22, "CCSD(T) on a cluster": null, "HSE06-D3(BJ)": 0.32, "rev-vdW-DF2": 0.17, "RPBE": 0.18, "ωB97M-V": 0.61}, "agreement": "The slab's 4 methods with dispersion span 0.44 eV, or 200% of r²SCAN+rVV10's value.", "zero_point_term_to_add_eV": {"r²SCAN+rVV10": -0.07}}, {"quantity": "saddle's energy from the gas", "definition": "The energy of the saddle less that of the reactants apart. It's negative where the saddle lies below the gas's level.", "eV": {"r²SCAN+rVV10": -0.16, "CCSD(T) on a cluster": null, "HSE06-D3(BJ)": 0.05, "rev-vdW-DF2": -0.13, "RPBE": 0.25, "ωB97M-V": 0.29}, "agreement": "The slab's 4 methods with dispersion disagree on the sign, and span 0.45 eV, or 281% of r²SCAN+rVV10's value. RPBE, without dispersion, has the opposite sign to r²SCAN+rVV10.", "zero_point_term_to_add_eV": {"r²SCAN+rVV10": -0.03}}, {"quantity": "reverse barrier", "definition": "The energy of the saddle less that of the path's end.", "eV": {"r²SCAN+rVV10": 3.56, "CCSD(T) on a cluster": null, "HSE06-D3(BJ)": 3.7, "rev-vdW-DF2": 3.16, "RPBE": 3.0, "ωB97M-V": 4.21}, "agreement": "The slab's 4 methods with dispersion span 1.05 eV, or 29% of r²SCAN+rVV10's value.", "zero_point_term_to_add_eV": {"r²SCAN+rVV10": -0.22}}, {"quantity": "largest rise", "definition": "Each method's own largest rise from one state to a later one, between the reactants and the products, among the states that it calculated. In r²SCAN+rVV10 it's from the adsorbed complex to the saddle.", "eV": {"r²SCAN+rVV10": 0.22, "CCSD(T) on a cluster": null, "HSE06-D3(BJ)": 0.32, "rev-vdW-DF2": 0.17, "RPBE": 0.25, "ωB97M-V": 0.61}, "agreement": "The slab's 4 methods with dispersion span 0.44 eV, or 200% of r²SCAN+rVV10's value.", "zero_point_term_to_add_eV": {"r²SCAN+rVV10": -0.07}}, {"quantity": "adsorption energy", "definition": "The energy of the adsorbed complex less that of the reactants apart. It's negative where the gas binds, before it reacts. Only places near the reacting sites were searched.", "eV": {"r²SCAN+rVV10": -0.38, "CCSD(T) on a cluster": null, "HSE06-D3(BJ)": -0.27, "rev-vdW-DF2": -0.3, "RPBE": 0.07, "ωB97M-V": -0.32}, "agreement": "The slab's 4 methods with dispersion agree on the sign, and span 0.11 eV, or 29% of r²SCAN+rVV10's value. RPBE, without dispersion, has the opposite sign to r²SCAN+rVV10.", "zero_point_term_to_add_eV": {"r²SCAN+rVV10": 0.03}}, {"quantity": "reaction energy", "definition": "The energy of the path's end less that of the reactants apart. It's negative where the step releases energy. The product is the minimum in which this path ends, and may not be the lowest.", "eV": {"r²SCAN+rVV10": -3.72, "CCSD(T) on a cluster": null, "HSE06-D3(BJ)": -3.65, "rev-vdW-DF2": -3.3, "RPBE": -2.74, "ωB97M-V": -3.92}, "agreement": "The slab's 4 methods with dispersion agree on the sign, and span 0.62 eV, or 17% of r²SCAN+rVV10's value. RPBE, without dispersion, has the same sign as r²SCAN+rVV10.", "zero_point_term_to_add_eV": {"r²SCAN+rVV10": 0.19}}, {"quantity": "reaction energy to the lowest product found", "definition": "The same equation's energy, to the lowest product of a separate search over sites and conformers, which a learned potential proposed and DFT relaxed. No path to that product was calculated. This case's series take this value. Its route or site, before it relaxed: with an end oxygen going to each atom. In it Si112 is bonded to H114, O98, O119 and C115; H113 is bonded to O121; O119 is bonded to O120 and Si112; O121 is bonded to H113 and O120.", "eV": {"r²SCAN+rVV10": -4.06, "HSE06-D3(BJ)": -4.02, "rev-vdW-DF2": -3.66, "RPBE": -3.01, "ωB97M-V": -4.29}, "agreement": "The slab's 4 methods with dispersion agree on the sign, and span 0.63 eV, or 16% of r²SCAN+rVV10's value. RPBE, without dispersion, has the same sign as r²SCAN+rVV10."}], "rate_constants": {"about": "log₁₀ of rates in s⁻¹ over one saddle at one site, by harmonic transition-state theory. Each takes its method's energies, and r²SCAN+rVV10's quantum vibrations of the atoms that the zero-point terms cover, with those under 50 cm⁻¹ raised to that. The spread is that of the methods with dispersion. It isn't the whole error, since tunnelling, other paths, anharmonic motion and the other atoms' entropy are left out. None is given where a barrier is too low for the theory, or from a molecule that the method binds by under 3kT. They haven't been checked against measurements, and aren't rates of growth or etching.", "tables": [{"of": "From the gas over the saddle. It's for a free site and an ideal gas at 1 Torr, and holds while adsorbed molecules mostly desorb again. None is given where they would mostly fill the site.", "rates": [{"celsius": 100, "log10_per_second": {"r²SCAN+rVV10": 3.4, "HSE06-D3(BJ)": 0.5, "rev-vdW-DF2": 3.1, "RPBE": -2.2, "ωB97M-V": -2.6}, "spread_in_decades": 6.0}, {"celsius": 200, "log10_per_second": {"r²SCAN+rVV10": 2.9, "HSE06-D3(BJ)": 0.7, "rev-vdW-DF2": 2.7, "RPBE": -1.4, "ωB97M-V": -1.8}, "spread_in_decades": 4.7}, {"celsius": 300, "log10_per_second": {"r²SCAN+rVV10": 2.7, "HSE06-D3(BJ)": 0.8, "rev-vdW-DF2": 2.5, "RPBE": -0.9, "ωB97M-V": -1.2}, "spread_in_decades": 3.9}, {"celsius": 400, "log10_per_second": {"r²SCAN+rVV10": 2.5, "HSE06-D3(BJ)": 0.9, "rev-vdW-DF2": 2.4, "RPBE": -0.5, "ωB97M-V": -0.8}, "spread_in_decades": 3.3}]}, {"of": "From the adsorbed complex over the saddle. The molecule can desorb instead, so this doesn't rank gases by how readily they react.", "rates": [{"celsius": 100, "log10_per_second": {"r²SCAN+rVV10": 9.1, "HSE06-D3(BJ)": 7.7, "rev-vdW-DF2": 9.9, "RPBE": null, "ωB97M-V": 3.9}, "spread_in_decades": 6.0}, {"celsius": 200, "log10_per_second": {"r²SCAN+rVV10": 9.5, "HSE06-D3(BJ)": 8.4, "rev-vdW-DF2": 10.1, "RPBE": null, "ωB97M-V": 5.4}, "spread_in_decades": 4.7}, {"celsius": 300, "log10_per_second": {"r²SCAN+rVV10": 9.8, "HSE06-D3(BJ)": 8.9, "rev-vdW-DF2": 10.3, "RPBE": null, "ωB97M-V": 6.4}, "spread_in_decades": 3.9}, {"celsius": 400, "log10_per_second": {"r²SCAN+rVV10": 10.0, "HSE06-D3(BJ)": 9.3, "rev-vdW-DF2": 10.4, "RPBE": null, "ωB97M-V": 7.1}, "spread_in_decades": 3.3}]}, {"of": "Backwards from the path's end over the saddle.", "rates": [{"celsius": 100, "log10_per_second": {"r²SCAN+rVV10": -32.0, "HSE06-D3(BJ)": -33.9, "rev-vdW-DF2": -26.7, "RPBE": -24.4, "ωB97M-V": -40.8}, "spread_in_decades": 14.1}, {"celsius": 200, "log10_per_second": {"r²SCAN+rVV10": -22.4, "HSE06-D3(BJ)": -23.9, "rev-vdW-DF2": -18.2, "RPBE": -16.4, "ωB97M-V": -29.3}, "spread_in_decades": 11.1}, {"celsius": 300, "log10_per_second": {"r²SCAN+rVV10": -16.1, "HSE06-D3(BJ)": -17.4, "rev-vdW-DF2": -12.6, "RPBE": -11.2, "ωB97M-V": -21.8}, "spread_in_decades": 9.2}, {"celsius": 400, "log10_per_second": {"r²SCAN+rVV10": -11.7, "HSE06-D3(BJ)": -12.7, "rev-vdW-DF2": -8.7, "RPBE": -7.5, "ωB97M-V": -16.5}, "spread_in_decades": 7.8}]}]}, "notes": ["CCSD(T) on a cluster gave no energy for the arriving gas, the saddle and the adsorbed complex. A closed shell or a doublet on the cluster can't stand for the slab's spin.", "In rev-vdW-DF2 the atoms' moments differ much from r²SCAN+rVV10's in the saddle.", "In RPBE the atoms' moments differ much from r²SCAN+rVV10's in the saddle."], "states": {"about": "All of these are r²SCAN+rVV10's, unless a key names another method. An atom's number is its place in the cell, and a bonded neighbour is any atom within about 1.3 times the sum of the covalent radii, which at a saddle can be a mere contact. Energies count from the surface before the step, with any arriving gas far away. An imaginary wavenumber is from DFT's curvature along a direction that the optimiser's model gave, so its size is a lower limit. Stiff vibrations are the harmonic ones above 1300 cm⁻¹, of the atoms around the reacting bonds alone. Atoms' moments are Hirshfeld's. A slab's gap and edges are those of the whole thin slab at its k-points, surface states and underside included, so they aren't the material's own. Where a molecule has no bound empty level, its LUMO is a state of its box. The dipole is the whole cell's, and is positive where its positive end is on top.", "in_order": [{"state": "the surface before the step", "is": "a minimum", "lengths_Å": {"Si112–H114": 1.48}, "stiff_vibrations_per_cm": [1446, 1448, 2210, 2218, 3025, 3099, 3110], "bonded_neighbours_Å": {"Si112": "H114 1.48, H113 1.48, O98 1.65, C115 1.85", "H114": "Si112 1.48"}, "bader_charges_e": {"Si112": 2.98, "H114": -0.7}, "gap_eV": {"r²SCAN+rVV10": 6.44, "HSE06-D3(BJ)": 7.32}, "band_edges_from_the_vacuum_eV": {"r²SCAN+rVV10": {"highest_filled": -7.9, "lowest_empty": -1.45}, "HSE06-D3(BJ)": {"highest_filled": -8.58, "lowest_empty": -1.26}}, "dipole_e_Å": 0.02}, {"state": "the arriving gas", "is": "a molecule of O₃", "bonded_neighbours_Å": {"O119": "O120 1.27", "O121": "O120 1.27"}, "bader_charges_e": {"O119": -0.1, "O121": -0.1}, "moments_muB": {"molecule": 0.0, "O119": 0.34, "O121": -0.34}, "homo_lumo_gap_eV": {"r²SCAN+rVV10": 2.37, "HSE06-D3(BJ)": 4.42}}, {"state": "the adsorbed complex", "is": "a minimum off the path, the lowest that was found with the gas whole, which may lie at another site", "energy_eV": -0.38, "lengths_Å": {"O121–H109": 1.99, "O119–Si81": 3.31}, "stiff_vibrations_per_cm": [1445, 1447, 2205, 2216, 3019, 3102, 3107], "bonded_neighbours_Å": {"Si81": "O85 1.61, O104 1.62, O78 1.62, O57 1.62", "H109": "O105 0.97", "O119": "O120 1.26", "O121": "O120 1.27"}, "bader_charges_e": {"Si81": 3.35, "H109": 0.63, "O119": -0.09, "O121": -0.15, "sum over the atoms from the gas": 0.0}, "moments_muB": {"cell": 0.0, "O121": -0.26, "O119": 0.26}, "gap_eV": {"r²SCAN+rVV10": 1.59, "HSE06-D3(BJ)": 3.25}, "dipole_e_Å": 0.12}, {"state": "the path's start", "is": "a minimum", "energy_eV": -0.22, "lengths_Å": {"Si112–O119": 3.55, "H114–O121": 2.51, "Si112–H114": 1.5}}, {"state": "the saddle", "is": "a saddle", "energy_eV": -0.16, "lengths_Å": {"Si112–O119": 3.76, "H114–O121": 1.46, "Si112–H114": 1.61}, "angles_deg": {"H114–Si112–O119": 38, "Si112–H114–O121": 173}, "imaginary_wavenumber_per_cm": 297, "stiff_vibrations_per_cm": [1426, 1442, 2224, 3014, 3098, 3118], "bonded_neighbours_Å": {"Si112": "H113 1.48, H114 1.61, O98 1.62, C115 1.85", "H114": "Si112 1.61", "O119": "O120 1.29", "O121": "O120 1.34"}, "bader_charges_e": {"Si112": 2.89, "H114": -0.34, "O119": -0.22, "O121": -0.26, "sum over the atoms from the gas": -0.35}, "moments_muB": {"cell": 0.0, "O119": 0.39, "O121": -0.25, "O120": 0.19, "Si112": -0.15}, "gap_eV": {"r²SCAN+rVV10": 1.81, "HSE06-D3(BJ)": 2.9}, "dipole_e_Å": 0.14}, {"state": "the path's end", "is": "a minimum", "energy_eV": -3.72, "lengths_Å": {"Si112–O119": 1.69, "H114–O121": 0.97, "Si112–H114": 3.07}, "stiff_vibrations_per_cm": [1418, 1454, 1462, 2259, 3021, 3090, 3109, 3642], "bonded_neighbours_Å": {"Si112": "H113 1.48, O98 1.62, O119 1.69, C115 1.85", "H114": "O121 0.97", "O119": "O120 1.47, Si112 1.69", "O121": "H114 0.97, O120 1.41"}, "bader_charges_e": {"Si112": 3.11, "H114": 0.57, "O119": -0.84, "O121": -0.53, "sum over the atoms from the gas": -1.43}, "gap_eV": {"r²SCAN+rVV10": 5.1, "HSE06-D3(BJ)": 6.93}, "dipole_e_Å": 0.27}]}, "structures": {"about": "Positions in Å of the reacting groups and the atoms that hold them, with the vacuum along +z. The slab is periodic in its plane, so two bonded atoms may be printed a cell apart. The minima and saddles are r²SCAN+rVV10's.", "the path's start": "O98 1.33 11.17 13.88; Si112 1.38 10.71 15.45; H113 0.09 11.09 16.08; H114 2.45 11.53 16.12; C115 1.75 8.91 15.66; O119 2.67 13.92 16.28; O120 3.84 13.66 15.86; O121 4.52 12.87 16.57", "the saddle": "O98 1.29 11.12 13.90; Si112 1.49 10.63 15.44; H113 0.33 11.07 16.25; H114 2.72 11.50 16.02; C115 1.95 8.86 15.64; O119 2.50 14.14 16.37; O120 3.52 13.56 15.83; O121 3.81 12.39 16.41", "the path's end": "O98 1.20 11.24 13.77; Si112 1.06 11.23 15.38; H113 -0.35 11.33 15.80; H114 3.72 11.43 16.90; C115 1.99 9.80 16.08; O119 1.67 12.70 15.96; O120 3.10 12.65 15.62; O121 3.82 12.39 16.80"}, "run_times": ["search for the lowest product with the learned potential PET-MAD and D3(BJ), 2 runs (120 to 121 atoms): 647 to 905 s each on 16 vCPUs (AMD EPYC).", "first guesses at the step's saddles with the learned potential PET-MAD and D3(BJ), 2 runs (120 to 121 atoms): 392 to 488 s each on 16 vCPUs (AMD EPYC).", "relaxations with a learned potential, and not DFT, 3 runs (118 to 121 atoms): 25 to 29 s each on one shared H100.", "checks of the proposed structures with the learned potential PET-MAD and D3(BJ), 3 runs (120 to 121 atoms): 21 to 251 s each on 8 vCPUs (AMD EPYC, Intel Xeon).", "r²SCAN+rVV10 relaxation in our DFT code, with the learned potential PET-MAD choosing the steps, 15 runs (112 to 121 atoms): 32 to 640 s each on 16 vCPUs (AMD EPYC, Intel Xeon).", "r²SCAN+rVV10 single point in our DFT code, with a search for lower electronic states, 18 runs (112 to 121 atoms): 43 to 736 s each on 16 vCPUs (AMD EPYC, AMD EPYC 9755, Intel Xeon).", "r²SCAN+rVV10 relaxation of a molecule in our DFT code, with the learned potential PET-MAD choosing the steps, 3 runs (3 to 8 atoms): 18 to 55 s each on 8 vCPUs (AMD EPYC, Intel Xeon).", "r²SCAN+rVV10 single point of a molecule in our DFT code, with a search for lower electronic states, 3 runs (3 to 8 atoms): 30 to 55 s each on 8 vCPUs (AMD EPYC, AMD EPYC 9755).", "search for the step's paths with the learned potential PET-MAD and D3(BJ) (121 atoms): 5,660 s on 16 vCPUs (AMD EPYC).", "searches for saddles and their ends with a learned potential, and not DFT, 3 runs (121 atoms): 54 to 98 s each on one shared H100.", "turning groups about their bonds, with no energies: 3 s on 4 vCPUs (Intel Xeon).", "r²SCAN+rVV10 search for saddles and their ends in our DFT code, with the learned potential PET-MAD choosing the steps (121 atoms): 9,364 s on 16 vCPUs (Intel Xeon).", "rev-vdW-DF2 single point in our DFT code, with a search for lower electronic states, 2 runs (118 to 121 atoms): 73 to 81 s each on 16 vCPUs (Intel Xeon).", "RPBE single point in our DFT code, with a search for lower electronic states, 2 runs (118 to 121 atoms): 36 to 77 s each on 16 vCPUs (AMD EPYC, Intel Xeon).", "HSE06-D3(BJ) single point in our DFT code, with a search for lower electronic states, 2 runs (118 to 121 atoms): 13 to 14 s each on one H100.", "ωB97M-V single point in our DFT code, with a search for lower electronic states, 2 runs (118 to 121 atoms): 25 to 36 s each on one H100.", "rev-vdW-DF2 single point of a molecule in our DFT code, with a search for lower electronic states (3 atoms): 19 s on 8 vCPUs (AMD EPYC).", "RPBE single point of a molecule in our DFT code, with a search for lower electronic states (3 atoms): 10 s on 8 vCPUs (AMD EPYC).", "HSE06-D3(BJ) single point of a molecule in our DFT code, with a search for lower electronic states (3 atoms): 12 s on 8 vCPUs (AMD EPYC).", "ωB97M-V single point of a molecule in our DFT code, with a search for lower electronic states (3 atoms): 31 s on 8 vCPUs (AMD EPYC).", "rev-vdW-DF2 single points on 3 structures in our DFT code, with a search for lower electronic states (121 atoms): 343 s on 16 vCPUs (AMD EPYC).", "RPBE single points on 3 structures in our DFT code, with a search for lower electronic states (121 atoms): 364 s on 16 vCPUs (Intel Xeon).", "HSE06-D3(BJ) single points on 3 structures in our DFT code, with a search for lower electronic states (121 atoms): 43 s on one H100.", "ωB97M-V single points on 3 structures in our DFT code, with a search for lower electronic states (121 atoms): 93 s on one H100.", "r²SCAN+rVV10 force constants by finite differences in our DFT code, 4 runs (118 to 121 atoms): 1,056 to 4,740 s each on 16 vCPUs (AMD EPYC 9755, Intel Xeon).", "r²SCAN+rVV10 force constants by finite differences in our DFT code (3 atoms): 103 s on 8 vCPUs (AMD EPYC).", "single points of a molecule or a capped cluster in HSE06-D3(BJ), ωB97M-V, r²SCAN+rVV10, in a triple-zeta basis, in our DFT code, 2 runs (9 to 12 atoms): 5 to 6 s each on 8 vCPUs (AMD EPYC).", "CCSD(T) of a molecule or a capped cluster in a triple-zeta basis, with MP2 in a quadruple-zeta one, in our DFT code (9 atoms): 11 s on 8 vCPUs (AMD EPYC).", "CCSD(T) of a molecule or a capped cluster in a triple-zeta basis, with MP2 in a quadruple-zeta one, in our DFT code (12 atoms): 47 s on 16 vCPUs (Intel Xeon)."]}